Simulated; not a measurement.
{"formula": "ZrGe", "space_group": "Pnma", "property": "core-level shift in X-ray photoemission", "of": {"line": "Ge 3d", "reference": "germanium, in space group 227"}, "method": {"name": "r²SCAN without spin–orbit coupling, with a core electron lifted to the Fermi level on one atom in a supercell of 32 atoms, and the valence electrons relaxed (ΔSCF). Our own script subtracts the reference crystal's result", "program": "VASP 6.6.1, with our DFT code and pydefect 0.10.1 for a charged supercell's images", "known_error": "In our tests on 43 lines of metals it missed the measured shifts by 0.3 eV on average, and Pd's and Pt's in intermetallics were about 0.6 too high."}, "notes": ["The reference is counted from its valence band's top, so the shift is higher than it would be from its Fermi level, by up to its gap. The reference's hole is corrected for its periodic images, and that is subtracted with it.", "A positive shift is a higher binding energy than the reference's. The initial-state part is from the level's depth in the ground state, and the screening part is positive where the hole is screened less well than in the reference. Satellites, vibrations and surfaces are left out.", "The level's depth is from the crystal's own cell, and the screening part from two runs of the supercell with the same settings, with the hole and without. There the hole's atom is a species of its own, and the others may have softer PAW files.", "The reference was calculated at its measured structure."], "values": {"binding_energy_from_the_fermi_level_eV": 28.94, "binding_energy_shift_eV": -0.42, "initial_state_part_eV": -0.24, "screening_part_eV": -0.19, "counted_from": "the Fermi level", "reference_counted_from": "the valence band's top"}, "structure": {"cell": {"a": 7.103, "b": 3.916, "c": 5.408}, "sites": [["Zr", "4c", 0.1773, 0.25, 0.1314], ["Ge", "4c", 0.0476, 0.25, 0.6531]], "relaxed_in": "r²SCAN", "starting_structure": "a calculated one from the Materials Project"}, "ground_state": {"method": "r²SCAN", "program": "our DFT code", "energy_above_hull_meV_per_atom": 0, "magnetic_order": "none"}, "run_times": {"this_property": ["Our DFT code, r²SCAN DFPT permittivity and Born charges with their ground state (2 atoms, 9×9×9 k-mesh, 9×9×9 k-mesh for the density and further k-points of its own for the field's response): 6 s on 4 vCPUs (AMD EPYC).", "pydefect, image-charge correction: 3 s on 4 vCPUs (AMD EPYC).", "Its runs, timed or not, include those on its reference."]}}